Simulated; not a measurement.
{"formula": "AgCo2Se4", "space_group": "Fd-3m", "property": "plasma frequency and Fermi velocity", "method": {"name": "r²SCAN", "program": "The DFT code and BoltzTraP2 26.3.1", "known_error": "In our tests on 28 metals, its plasma frequencies missed the measured ones by 13% in the median and were mostly too high, most of all in the magnets Fe and FeSn, at 1.7 and 2.6 times the measured."}, "notes": ["BoltzTraP2 interpolated the bands from 195 irreducible k-points. The sums over the Fermi surface are at 300 K, without spin–orbit coupling. The plasma frequency is Drude's, unscreened. All electrons are taken to have one mean free path λ, which isn't calculated. Correlations that make electrons heavier are left out."], "values": {"plasma_frequency_eV": 2.65, "rms_fermi_velocity_1e5_m_per_s": 3.36, "resistivity_times_mean_free_path_1e-16_ohm_m2": 24.5}, "structure": {"origin_choice": 2, "cell": {"a": 10.229}, "sites": [["Ag", "8a", 0.125, 0.125, 0.125], ["Co", "16d", 0.5, 0.5, 0.5], ["Se", "32e", 0.2678, 0.2678, 0.2678]], "relaxed_in": "r²SCAN", "starting_structure": "a calculated one, made by putting other elements into a structure from the Materials Project or the Crystallography Open Database and relaxing it with the learned potential PET-OMat"}, "ground_state": {"method": "r²SCAN", "program": "dft", "energy_above_hull_meV_per_atom": 5, "magnetic_order": "none"}, "notes_on_the_results": {"notes": ["On their own k-mesh, these sums have 0.45 states per eV and atom at the Fermi level."]}, "run_times": {"this_property": ["r²SCAN single point with band energies, 2 runs (14 atoms, 6×6×6 k-mesh): 18 s (bands at 20 k-points) and 22 s (bands at 35 k-points) on 4 vCPUs (AMD EPYC).", "r²SCAN single point with band energies, 5 runs (14 atoms, 6×6×6 k-mesh): from 11 s (bands at 84 k-points) to 45 s (bands at 320 k-points) on 16 vCPUs (AMD EPYC), summing to 2.5 min.", "BoltzTraP2, band interpolation and Boltzmann transport, 4 runs (14 atoms, 4 bands): from 3 s (20 irreducible k-points) to 4 s (195 irreducible k-points) on 4 vCPUs (AMD EPYC), summing to 13 s.", "Together these used 44 vCPU-minutes."]}}